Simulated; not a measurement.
{"formula": "Sc3Ni7B2", "space_group": "R-3m", "property": "electric field gradients and quadrupole couplings", "method": {"name": "r²SCAN", "program": "our DFT code", "known_error": "In our tests on 74 crystals, 83 quadrupole couplings of various elements lay typically 10% from the measured ones, and within 25% four times in five, though small ones can be far off."}, "notes": ["The gradients are for atoms at rest. Vzz is the tensor's principal value of largest size. A coupling is the size of eQVzz/h, for the isotope's tabulated quadrupole moment Q (Stone, IAEA, INDC(NDS)-0833, 2021). A site's number counts its element's sites in the structure's order."], "caution": "Some of these results are doubtful; see the notes after them.", "values": {"sites": {"Sc1": {"Vzz_1e21_V_per_m2": 2.12, "asymmetry": 0.0, "isotope": "45Sc", "quadrupole_coupling_size_MHz": 11.3, "highest_NQR_line_MHz": 2.42}, "Sc2": {"Vzz_1e21_V_per_m2": -0.17, "asymmetry": 0.0, "isotope": "45Sc", "quadrupole_coupling_size_MHz": 0.908, "highest_NQR_line_MHz": 0.194}, "Ni1": {"Vzz_1e21_V_per_m2": -2.07, "asymmetry": 0.0, "isotope": "61Ni", "quadrupole_coupling_size_MHz": 8.1, "highest_NQR_line_MHz": 4.05}, "Ni2": {"Vzz_1e21_V_per_m2": -2.36, "asymmetry": 0.52, "isotope": "61Ni", "quadrupole_coupling_size_MHz": 9.23, "highest_NQR_line_MHz": 4.82}, "B": {"Vzz_1e21_V_per_m2": -0.48, "asymmetry": 0.0, "Vzz_axis": "along c", "isotope": "11B", "quadrupole_coupling_size_MHz": 0.473, "highest_NQR_line_MHz": 0.237}}}, "structure": {"cell": {"a": 4.894, "c": 20.687}, "sites": [["Sc", "3a", 0, 0, 0], ["Sc", "6c", 0, 0, 0.1437], ["Ni", "3b", 0, 0, 0.5], ["Ni", "18h", 0.1661, 0.8339, 0.4025], ["B", "6c", 0, 0, 0.3328]], "relaxed_in": "r²SCAN", "starting_structure": "a calculated one from the Alexandria database"}, "ground_state": {"method": "r²SCAN", "program": "our DFT code", "energy_above_hull_meV_per_atom": 7, "magnetic_order": "none"}, "notes_on_the_results": {"notes": ["By Löwdin's projections, B's p orbital along the axis of Vzz holds 1.01 electrons, and the two across it 0.94 each on average. These counts move charge from anions to cations, so they compare only between sites with like neighbours, and to about 0.03 electron. In our tests an imbalance of under 0.2 electron followed the gradient poorly.", "The gradient at Ni1 and Ni2 is less sure than the known error says. In our repeats of gradients over 0.3 × 10²¹ V/m² that passed our other checks, our DFT code's and VASP's sizes differed by over a quarter at 17 of 48 sites of Ni and 12 of 44 of Ir, against 4% of all others.", "At Sc1, Sc2, Ni1 and Ni2, a coarser mesh of k-points may change the gradient by up to a quarter, or by 0.04 × 10²¹ V/m² where it is small.", "The remaining notes are on the crystal's structure and ground state.", "The crystal lies 7 meV per atom above another structure of this formula, one built by analogy with a form of Lu₃Ni₇B₂, in space group P6_3/mmc."]}, "run_times": {"this_property": ["Our DFT code, r²SCAN single point with electric field gradients (12 atoms, 1,323 k-points): 13 s on 16 vCPUs (AMD EPYC).", "Our DFT code, r²SCAN single point with electric field gradients (12 atoms, 700 k-points): 22 s on 4 vCPUs (AMD EPYC).", "Our DFT code, r²SCAN single point (12 atoms, 700 k-points): 33 s on 4 vCPUs (AMD EPYC).", "Together these used 7.1 vCPU-minutes."]}}